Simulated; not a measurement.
{"formula": "Ca3Hg2In", "space_group": "P4/mmm", "property": "electric field gradients and quadrupole couplings", "method": {"name": "r²SCAN", "program": "dft", "known_error": "These runs use's own PAW data, which differ from the ground state's."}, "notes": ["The gradients are for atoms at rest. Vzz is the tensor's principal value of largest size. A coupling is the size of eQVzz/h, for the isotope's tabulated quadrupole moment Q (Stone, IAEA, INDC(NDS)-0833, 2021). A site's number counts its element's sites in the structure's order.", "Spin–orbit coupling is left out, which can move the gradients at and beside Hg and In. In our tests it moved some heavy elements' by next to nothing, and Bi's in Bi₂Se₃ by over half.", "We haven't compared a gradient at Hg with measurement, so the known error doesn't cover it."], "caution": "Some of these results are doubtful; see the notes after them.", "values": {"sites": {"Ca1": {"Vzz_1e21_V_per_m2": -0.46, "asymmetry": 0.0, "isotope": "43Ca", "quadrupole_coupling_size_MHz": 0.452, "highest_NQR_line_MHz": 0.097}, "Ca2": {"Vzz_1e21_V_per_m2": 0.14, "asymmetry": 0.0, "isotope": "43Ca", "quadrupole_coupling_size_MHz": 0.139, "highest_NQR_line_MHz": 0.03}, "Hg": {"Vzz_1e21_V_per_m2": 5.57, "asymmetry": 0.0, "Vzz_axis": "along c", "isotope": "201Hg", "quadrupole_coupling_size_MHz": 52.1, "highest_NQR_line_MHz": 26.0}, "In": {"Vzz_1e21_V_per_m2": -5.0, "asymmetry": 0.0, "isotope": "115In", "quadrupole_coupling_size_MHz": 93.3, "highest_NQR_line_MHz": 15.5}}}, "structure": {"cell": {"a": 3.773, "c": 11.429}, "sites": [["Ca", "1a", 0, 0, 0], ["Ca", "2g", 0, 0, 0.3242], ["Hg", "2h", 0.5, 0.5, 0.1661], ["In", "1d", 0.5, 0.5, 0.5]], "relaxed_in": "r²SCAN", "starting_structure": "a calculated one from the Open Quantum Materials Database"}, "ground_state": {"method": "r²SCAN", "program": "dft", "energy_above_hull_meV_per_atom": 0, "magnetic_order": "none"}, "notes_on_the_results": {"notes": ["At Ca1, Ca2 and In, a coarser mesh of k-points may change the gradient by up to a quarter, or by 0.04 × 10²¹ V/m² where it is small."]}, "run_times": {"this_property": ["r²SCAN single point with electric field gradients (6 atoms, 2,250 k-points): 77 s on 4 vCPUs (Intel Xeon).", "r²SCAN single point with electric field gradients on a coarser k-mesh as a check (6 atoms, 1,152 k-points): 38 s on 4 vCPUs (Intel Xeon).", "Together these used 7.7 vCPU-minutes."]}}